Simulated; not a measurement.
{"formula": "BaB2Se4", "space_group": "Cccm", "property": "infrared spectrum", "method": {"name": "r²SCAN+rVV10, from the harmonic vibrations at Γ and the Born charges, with the response to a field in r²SCAN", "program": "dft", "known_error": "In our tests of r²SCAN on 200 measured infrared and Raman lines of 41 crystals, half of the frequencies were within 1.6% and nine in ten within 7%, soft ones worst, but no intensity was compared with a measurement."}, "notes": ["By symmetry, the optical modes are 5Ag + 6B1g + 5B2g + 5B3g, seen in Raman spectra alone; 3B1u + 6B2u + 6B3u, seen in infrared spectra alone; and 3Au, seen in neither.", "Only a few kinds of bond are examined in naming a mode's motion, so it may also stretch others.", "The lines are at their harmonic, transverse frequencies. Stability away from Γ wasn't calculated. Intensities are areas, averaged over directions and for a mole of the formula as it's written. A relative one has the largest as 100, and is null where symmetry forbids the line. Brackets give the direction of the field that is absorbed. Only the main shares of the kinetic energy are given.", "The remaining notes are on the crystal's structure and ground state.", "The crystal lies 16 meV per atom above another structure of this formula, one built by analogy with a form of BaB₂S₄, in space group Cc.", "The gap in r²SCAN+rVV10 is typically 20 to 30% too narrow, by our tests."], "values": {"infrared_active_lines": 15, "strongest_line_cm-1": 528, "its_intensity_km_per_mol": 1664, "total_intensity_km_per_mol": 2541, "highest_polar_longitudinal_frequency_cm-1": 623, "lines": [{"frequency_cm-1": 21, "symmetry": "B3g", "relative_intensity": null, "raman_active": true, "kinetic_energy": "Ba 71%, Se 29%"}, {"frequency_cm-1": 49, "symmetry": "B2u (∥ b)", "relative_intensity": 0, "raman_active": false, "kinetic_energy": "Se 93%"}, {"frequency_cm-1": 54, "symmetry": "B3u (∥ a)", "relative_intensity": 0, "raman_active": false, "kinetic_energy": "Se 81%"}, {"frequency_cm-1": 58, "symmetry": "B2g", "relative_intensity": null, "raman_active": true, "kinetic_energy": "Ba 65%, Se 35%"}, {"frequency_cm-1": 67, "symmetry": "B3u (∥ a)", "relative_intensity": 1, "raman_active": false, "kinetic_energy": "Ba 52%, Se 44%"}, {"frequency_cm-1": 74, "symmetry": "Au", "relative_intensity": null, "raman_active": false, "kinetic_energy": "Se 92%"}, {"frequency_cm-1": 97, "symmetry": "B2u (∥ b)", "relative_intensity": 4, "raman_active": false, "kinetic_energy": "Ba 56%, Se 41%"}, {"frequency_cm-1": 100, "symmetry": "B1u (∥ c)", "relative_intensity": 4, "raman_active": false, "kinetic_energy": "Ba 56%, Se 41%"}, {"frequency_cm-1": 101, "symmetry": "B2g", "relative_intensity": null, "raman_active": true, "kinetic_energy": "Se 89%"}, {"frequency_cm-1": 105, "symmetry": "B3g", "relative_intensity": null, "raman_active": true, "kinetic_energy": "Se 73%, Ba 27%"}, {"frequency_cm-1": 109, "symmetry": "B1g", "relative_intensity": null, "raman_active": true, "kinetic_energy": "Ba 92%"}, {"frequency_cm-1": 132, "symmetry": "B3g", "relative_intensity": null, "raman_active": true, "kinetic_energy": "Se 98%"}, {"frequency_cm-1": 141, "symmetry": "B2g", "relative_intensity": null, "raman_active": true, "kinetic_energy": "Se 86%"}, {"frequency_cm-1": 146, "symmetry": "Au", "relative_intensity": null, "raman_active": false, "kinetic_energy": "Se 100%"}, {"frequency_cm-1": 153, "symmetry": "B3u (∥ a)", "relative_intensity": 0, "raman_active": false, "kinetic_energy": "Se 94%"}, {"frequency_cm-1": 158, "symmetry": "B3g", "relative_intensity": null, "raman_active": true, "kinetic_energy": "Se 96%"}, {"frequency_cm-1": 158, "symmetry": "B1u (∥ c)", "relative_intensity": 1, "raman_active": false, "kinetic_energy": "Se 85%, Ba 15%"}, {"frequency_cm-1": 159, "symmetry": "B2u (∥ b)", "relative_intensity": 0, "raman_active": false, "kinetic_energy": "Se 87%"}, {"frequency_cm-1": 164, "symmetry": "Ag", "relative_intensity": null, "raman_active": true, "kinetic_energy": "Se 95%"}, {"frequency_cm-1": 165, "symmetry": "B1g", "relative_intensity": null, "raman_active": true, "kinetic_energy": "Se 88%"}, {"frequency_cm-1": 173, "symmetry": "B2g", "relative_intensity": null, "raman_active": true, "kinetic_energy": "Se 85%"}, {"frequency_cm-1": 216, "symmetry": "B3u (∥ a)", "relative_intensity": 0, "raman_active": false, "kinetic_energy": "Se 100%"}, {"frequency_cm-1": 220, "symmetry": "B2u (∥ b)", "relative_intensity": 0, "raman_active": false, "kinetic_energy": "Se 98%"}, {"frequency_cm-1": 222, "symmetry": "B1g", "relative_intensity": null, "raman_active": true, "kinetic_energy": "Se 98%"}, {"frequency_cm-1": 224, "symmetry": "Ag", "relative_intensity": null, "raman_active": true, "kinetic_energy": "Se 98%"}, {"frequency_cm-1": 246, "symmetry": "B1g", "relative_intensity": null, "raman_active": true, "kinetic_energy": "Se 99%"}, {"frequency_cm-1": 246, "symmetry": "Ag", "relative_intensity": null, "raman_active": true, "kinetic_energy": "Se 100%"}, {"frequency_cm-1": 504, "symmetry": "B1g", "relative_intensity": null, "raman_active": true, "kinetic_energy": "B 95%", "motion": "stretches B–Se"}, {"frequency_cm-1": 505, "symmetry": "B3g", "relative_intensity": null, "raman_active": true, "kinetic_energy": "B 95%", "motion": "stretches B–Se"}, {"frequency_cm-1": 506, "symmetry": "B2g", "relative_intensity": null, "raman_active": true, "kinetic_energy": "B 95%", "motion": "stretches B–Se"}, {"frequency_cm-1": 506, "symmetry": "Ag", "relative_intensity": null, "raman_active": true, "kinetic_energy": "B 95%", "motion": "stretches B–Se"}, {"frequency_cm-1": 528, "symmetry": "B3u (∥ a)", "relative_intensity": 100, "raman_active": false, "kinetic_energy": "B 93%", "motion": "stretches B–Se"}, {"frequency_cm-1": 530, "symmetry": "B2u (∥ b)", "relative_intensity": 1, "raman_active": false, "kinetic_energy": "B 93%", "motion": "stretches B–Se"}, {"frequency_cm-1": 582, "symmetry": "B1u (∥ c)", "relative_intensity": 14, "raman_active": false, "kinetic_energy": "B 92%", "motion": "stretches B–Se"}, {"frequency_cm-1": 585, "symmetry": "B2u (∥ b)", "relative_intensity": 13, "raman_active": false, "kinetic_energy": "B 93%", "motion": "stretches B–Se"}, {"frequency_cm-1": 587, "symmetry": "B3u (∥ a)", "relative_intensity": 11, "raman_active": false, "kinetic_energy": "B 93%", "motion": "stretches B–Se"}, {"frequency_cm-1": 597, "symmetry": "Au", "relative_intensity": null, "raman_active": false, "kinetic_energy": "B 92%", "motion": "stretches B–Se"}, {"frequency_cm-1": 709, "symmetry": "Ag", "relative_intensity": null, "raman_active": true, "kinetic_energy": "B 98%", "motion": "stretches B–Se"}, {"frequency_cm-1": 715, "symmetry": "B1g", "relative_intensity": null, "raman_active": true, "kinetic_energy": "B 98%", "motion": "stretches B–Se"}]}, "structure": {"cell": {"a": 5.542, "b": 11.079, "c": 11.089}, "sites": [["Ba", "4a", 0, 0, 0.25], ["B", "8l", 0.0002, 0.2517, 0], ["Se", "8k", 0.25, 0.25, 0.1393], ["Se", "8l", 0.2495, 0.8894, 0]], "relaxed_in": "r²SCAN+rVV10", "starting_structure": "a calculated one, made by putting other elements into a structure from the Materials Project or the Crystallography Open Database and relaxing it with the learned potential PET-OMat"}, "ground_state": {"method": "r²SCAN+rVV10", "program": "dft", "energy_above_hull_meV_per_atom": 16, "magnetic_order": "none"}, "notes_on_the_results": {"notes": ["The Born charges, as means over directions and each element's atoms, are 2.66 for Ba, 1.67 for B and −1.50 for Se. A line's dipole needn't follow from the mean Born charges, since their principal values run from 1.94 to 3.03 for Ba, from 0.99 to 3.04 for B and from −2.09 to −0.93 for Se."]}, "run_times": {"this_property": ["r²SCAN+rVV10 finite-difference Γ-point phonons with their ground state (14 atoms, 48 k-points): 2.5 min on 16 vCPUs (Intel Xeon).", "r²SCAN DFPT permittivity and Born charges with their ground state (14 atoms, 48 k-points, further k-points of its own for the field's response): 38 s on 16 vCPUs (Intel Xeon).", "Together these used 51 vCPU-minutes."]}}